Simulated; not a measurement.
{"material": "amorphous Al₀.₉Ba₀.₁O₁.₀₅N₀.₂₆ on 4H-SiC", "family": "amorphous insulators on GaN and silicon carbide", "design": {"channel": "4H-SiC", "host": "Al", "guest": "Ba", "share": 0.1, "nitrogen": 0.2}, "what": "one cell of amorphous Al₀.₉Ba₀.₁O₁.₀₅N₀.₂₆", "formula": "Al48Ba5N14O56", "method": "Quenched from the melt with the learned potential PET-MAD, which also gave the vibrations, and relaxed with its cell in r²SCAN (our DFT code). The gap with vibrations is from one snapshot, so its difference from the gap at rest is noisy. A gap is at Γ. It passes over one filled level for every 20 anions, and up to as many empty ones that are spread over fewer than ten atoms. Our DFT code is version 0.2.0, and VASP is version 6.6.1, in our patched build r10. PET-MAD gives forces in two ways, as the gradient of its energy and by a quicker direct prediction, which needn't agree with it. This cell was quenched with the gradient, and the glasses in the method's own check against measurements with the direct forces. The optical permittivity is from r²SCAN in VASP.", "check_against_measurements": {"summary": "Barriers for holes were compared with 18 photoemission values from three groups, mostly of simple oxides on GaN. A change of insulator within one group's values was 0.63 eV off, against 1.03 eV for predicting no change, but among the metal oxides alone it was hardly better than predicting no change. Barriers for electrons failed the same check (1.6 eV off, no better than no change), and oxynitrides, the interface's own dipole and the other properties are unchecked.", "properties": {"barrier for holes": {"bar": "missed, with an error in a change of 0.63 eV, where 0.5 was allowed and predicting no change gives 1.03", "least_change_taken_as_resolved": "0.65 eV"}}, "failed": {"barrier for electrons": "an error in a change of 1.63 eV, against a bar of 0.50 and 1.60 for predicting no change"}}, "known_limit": "Against 12 measured cases on GaN and SiC, ten of this method's conduction edges were within about 0.8 eV, as often high as low. MgO's was about 3 eV too low, and that of an oxide of Al and Ti 1.5 eV too high. So a change in the barrier for electrons between insulators was no better than predicting none.", "caveats": ["By our own rule, a cell is partly crystallised if its cations' strongest Bragg peak is over half a perfect crystal's. Glassy ones have 0.15 to 0.4 of it, and some lie between.", "The hybrid's gaps of these glasses can miss those of real films by about 2 eV either way. Silica's is 9.9 eV against a measured 8.9 (Afanas'ev and Stesmans, 2000), and MgO's barriers on GaN are 2.3 eV for holes and 0.1 for electrons, against a measured 1.2 and 2.8 (Supardan and colleagues, 2019)."], "quench_ps": 13.8, "partly_crystallised": false, "density_g_cm3": 3.084, "optical_permittivity_zz": 2.887, "gap_ev": {"r2scan": 3.243, "hse06": 4.067, "dielectric_dependent_pbe0": 5.597, "dielectric_dependent_pbe0_with_vibrations": 5.237}, "cations": {"Al": {"anions_around": 4.271, "median_bond_angstrom": 1.819}, "Ba": {"anions_around": 5.8, "median_bond_angstrom": 2.823}}, "largest_force_left_ev_angstrom": 0.021, "structure_from_learned_potential": {"lattice_angstrom": [[11.845, 0.0, 0.0], [0.0, 11.845, 0.0], [0.0, 0.0, 11.845]], "sites_fractional": [["Al", 0.7269, 0.9304, 0.2081], ["Al", 0.7612, 0.3898, 0.6681], ["O", 0.5181, 0.6259, 0.8465], ["Al", 0.6996, 0.1903, 0.8096], ["N", 0.7002, 0.2528, 0.6649], ["O", 0.6594, 0.4635, 0.7567], ["O", 0.0143, 0.955, 0.6272], ["Al", 0.4511, 0.8319, 0.228], ["Al", 0.0653, 0.094, 0.9338], ["O", 0.4312, 0.3377, 0.1184], ["Al", 0.1072, 0.3519, 0.9676], ["O", 0.5758, 0.9692, 0.0036], ["Al", 0.3087, 0.3877, 0.8211], ["N", 0.0471, 0.6034, 0.8242], ["N", 0.1801, 0.9945, 0.4393], ["N", 0.2375, 0.4295, 0.9528], ["Al", 0.521, 0.4813, 0.8102], ["Al", 0.2945, 0.7527, 0.6412], ["N", 0.4195, 0.1281, 0.0128], ["Al", 0.509, 0.0306, 0.1277], ["O", 0.5399, 0.1453, 0.2234], ["O", 0.7939, 0.4444, 0.5244], ["O", 0.4221, 0.5898, 0.3607], ["O", 0.6365, 0.1337, 0.4633], ["Al", 0.4727, 0.7063, 0.4511], ["Al", 0.6807, 0.4333, 0.4024], ["O", 0.7374, 0.5467, 0.317], ["O", 0.5786, 0.9258, 0.2198], ["Al", 0.29, 0.3985, 0.0967], ["O", 0.5513, 0.4435, 0.484], ["O", 0.0015, 0.961, 0.9387], ["Al", 0.13, 0.0396, 0.5814], ["Al", 0.6586, 0.1637, 0.3202], ["Ba", 0.4862, 0.2413, 0.5777], ["O", 0.9948, 0.7179, 0.3387], ["Al", 0.671, 0.6793, 0.3096], ["O", 0.3803, 0.9482, 0.1476], ["O", 0.8401, 0.6841, 0.4739], ["Al", 0.9281, 0.5208, 0.8621], ["Al", 0.4357, 0.61, 0.2116], ["O", 0.4081, 0.8247, 0.3798], ["O", 0.2071, 0.0976, 0.189], ["O", 0.8885, 0.9333, 0.4259], ["Al", 0.2891, 0.1021, 0.8277], ["O", 0.8857, 0.4042, 0.7606], ["Al", 0.8802, 0.9461, 0.5746], ["O", 0.0054, 0.1303, 0.0695], ["Al", 0.1469, 0.4651, 0.4596], ["O", 0.0535, 0.3662, 0.4069], ["O", 0.8021, 0.5943, 0.8973], ["N", 0.0233, 0.9321, 0.2113], ["O", 0.3464, 0.7251, 0.1742], ["Ba", 0.6638, 0.718, 0.0124], ["Al", 0.9484, 0.9797, 0.0803], ["O", 0.8154, 0.2126, 0.8939], ["Al", 0.0174, 0.2306, 0.4491], ["O", 0.1937, 0.7753, 0.3237], ["O", 0.9663, 0.4105, 0.9653], ["O", 0.578, 0.2221, 0.8965], ["Al", 0.1102, 0.5413, 0.7005], ["Al", 0.2979, 0.0549, 0.0779], ["Al", 0.2704, 0.8704, 0.4451], ["O", 0.4017, 0.3276, 0.344], ["Al", 0.8964, 0.5609, 0.5467], ["O", 0.2421, 0.6156, 0.6992], ["Al", 0.8755, 0.7924, 0.3772], ["Al", 0.2284, 0.6462, 0.2329], ["O", 0.6232, 0.7155, 0.4507], ["O", 0.7786, 0.0334, 0.6311], ["Ba", 0.9515, 0.4942, 0.2367], ["O", 0.1111, 0.6765, 0.1423], ["N", 0.7991, 0.9397, 0.0736], ["O", 0.8367, 0.6089, 0.6714], ["O", 0.1937, 0.7605, 0.5308], ["N", 0.6521, 0.3176, 0.3029], ["O", 0.0903, 0.1969, 0.5769], ["N", 0.4235, 0.6718, 0.5921], ["O", 0.3342, 0.9007, 0.5895], ["O", 0.213, 0.0596, 0.9506], ["O", 0.419, 0.0403, 0.7909], ["Al", 0.3467, 0.5417, 0.6215], ["Al", 0.9228, 0.2975, 0.8629], ["O", 0.5559, 0.8683, 0.6936], ["Al", 0.7278, 0.5967, 0.7697], ["Al", 0.5056, 0.2927, 0.2452], ["Al", 0.1245, 0.0235, 0.3011], ["O", 0.2994, 0.2437, 0.7847], ["O", 0.7661, 0.062, 0.2791], ["Al", 0.4197, 0.4515, 0.4158], ["Al", 0.6958, 0.927, 0.723], ["O", 0.2944, 0.459, 0.5066], ["O", 0.6407, 0.6741, 0.6806], ["O", 0.8751, 0.1688, 0.4698], ["O", 0.3652, 0.7952, 0.7739], ["O", 0.1447, 0.3215, 0.1199], ["O", 0.4089, 0.4463, 0.7135], ["O", 0.1624, 0.5644, 0.3467], ["O", 0.3129, 0.5231, 0.1742], ["Ba", 0.9562, 0.8047, 0.7947], ["Al", 0.8963, 0.0689, 0.3504], ["Al", 0.4727, 0.2727, 0.9864], ["O", 0.1723, 0.3986, 0.7131], ["N", 0.0253, 0.1503, 0.3135], ["Al", 0.5275, 0.0724, 0.8988], ["N", 0.5596, 0.6949, 0.2056], ["Al", 0.5055, 0.7199, 0.7236], ["O", 0.1935, 0.079, 0.7145], ["Al", 0.1488, 0.2424, 0.7176], ["Al", 0.4191, 0.9206, 0.7066], ["Al", 0.1114, 0.6815, 0.4367], ["Al", 0.7486, 0.1561, 0.5574], ["N", 0.662, 0.0431, 0.8204], ["N", 0.0665, 0.234, 0.8588], ["O", 0.744, 0.8458, 0.8494], ["O", 0.4493, 0.3954, 0.9052], ["O", 0.7898, 0.8363, 0.6257], ["Al", 0.7192, 0.964, 0.9438], ["N", 0.0539, 0.5618, 0.5461], ["Al", 0.0741, 0.7927, 0.2301], ["O", 0.7682, 0.7957, 0.2762], ["Al", 0.726, 0.715, 0.5684], ["Al", 0.0896, 0.1916, 0.1757], ["Ba", 0.2353, 0.6617, 0.9412]]}, "structure_after_r2scan": {"lattice_angstrom": [[11.837, -0.286, -0.214], [-0.286, 12.099, 0.033], [-0.214, 0.033, 11.567]], "sites_fractional": [["Al", 0.72, 0.934, 0.2134], ["Al", 0.759, 0.3913, 0.6667], ["O", 0.5255, 0.6208, 0.8501], ["Al", 0.6994, 0.1915, 0.8142], ["N", 0.703, 0.2527, 0.6664], ["O", 0.6603, 0.4636, 0.7537], ["O", 0.0166, 0.9534, 0.6307], ["Al", 0.447, 0.8337, 0.2282], ["Al", 0.0586, 0.0961, 0.9292], ["O", 0.4296, 0.3334, 0.1161], ["Al", 0.1124, 0.3498, 0.9658], ["O", 0.5739, 0.9802, 0.0081], ["Al", 0.3113, 0.3865, 0.8181], ["N", 0.0537, 0.601, 0.8215], ["N", 0.1862, 0.9894, 0.4426], ["N", 0.2441, 0.427, 0.9501], ["Al", 0.5245, 0.4807, 0.8086], ["Al", 0.2981, 0.7452, 0.643], ["N", 0.4079, 0.1258, 0.0001], ["Al", 0.5038, 0.0307, 0.1297], ["O", 0.5328, 0.1475, 0.2215], ["O", 0.791, 0.449, 0.5227], ["O", 0.4227, 0.5919, 0.3593], ["O", 0.6327, 0.1311, 0.4656], ["Al", 0.474, 0.7084, 0.4525], ["Al", 0.6774, 0.438, 0.4008], ["O", 0.7287, 0.5527, 0.3132], ["O", 0.5722, 0.9304, 0.2259], ["Al", 0.2942, 0.3971, 0.0984], ["O", 0.5508, 0.447, 0.4829], ["O", 0.9834, 0.9686, 0.9309], ["Al", 0.1346, 0.0361, 0.5839], ["Al", 0.6552, 0.1664, 0.3215], ["Ba", 0.4841, 0.2404, 0.5703], ["O", 0.9913, 0.7181, 0.3316], ["Al", 0.6685, 0.683, 0.311], ["O", 0.373, 0.9501, 0.1486], ["O", 0.8447, 0.694, 0.4755], ["Al", 0.935, 0.5197, 0.8653], ["Al", 0.4325, 0.6168, 0.2079], ["O", 0.4079, 0.8229, 0.382], ["O", 0.2098, 0.1016, 0.1956], ["O", 0.889, 0.9385, 0.4239], ["Al", 0.2971, 0.1034, 0.8407], ["O", 0.8854, 0.4076, 0.7613], ["Al", 0.8806, 0.9497, 0.5772], ["O", 0.0065, 0.1282, 0.0697], ["Al", 0.142, 0.4648, 0.4553], ["O", 0.0517, 0.362, 0.3981], ["O", 0.8127, 0.5926, 0.902], ["N", 0.0322, 0.9256, 0.2031], ["O", 0.3417, 0.7257, 0.1691], ["Ba", 0.6784, 0.7177, 0.0183], ["Al", 0.9461, 0.9804, 0.0799], ["O", 0.8152, 0.2183, 0.9041], ["Al", 0.0201, 0.2293, 0.4476], ["O", 0.1942, 0.7706, 0.3206], ["O", 0.9747, 0.4092, 0.9684], ["O", 0.579, 0.22, 0.9001], ["Al", 0.111, 0.5345, 0.6991], ["Al", 0.2902, 0.0549, 0.0813], ["Al", 0.2697, 0.8657, 0.4468], ["O", 0.399, 0.3292, 0.3424], ["Al", 0.8942, 0.5667, 0.5435], ["O", 0.2455, 0.6082, 0.6984], ["Al", 0.8813, 0.7985, 0.373], ["Al", 0.2244, 0.6458, 0.2286], ["O", 0.6249, 0.7162, 0.4541], ["O", 0.7834, 0.0356, 0.6326], ["Ba", 0.9526, 0.4911, 0.2212], ["O", 0.1045, 0.6727, 0.1343], ["N", 0.7956, 0.9414, 0.0809], ["O", 0.8349, 0.6138, 0.6691], ["O", 0.1922, 0.7533, 0.5311], ["N", 0.6492, 0.3174, 0.3073], ["O", 0.0971, 0.1912, 0.574], ["N", 0.4248, 0.6705, 0.5938], ["O", 0.3359, 0.8903, 0.5932], ["O", 0.202, 0.0559, 0.9522], ["O", 0.4175, 0.0375, 0.7878], ["Al", 0.3463, 0.5407, 0.6193], ["Al", 0.9232, 0.2993, 0.8617], ["O", 0.5579, 0.8667, 0.6942], ["Al", 0.7311, 0.5948, 0.772], ["Al", 0.5021, 0.2914, 0.2474], ["Al", 0.1236, 0.02, 0.3028], ["O", 0.3011, 0.2438, 0.7884], ["O", 0.7583, 0.0681, 0.2805], ["Al", 0.4174, 0.4541, 0.4123], ["Al", 0.6982, 0.9301, 0.7249], ["O", 0.2913, 0.4614, 0.4991], ["O", 0.6465, 0.6793, 0.6884], ["O", 0.8744, 0.1736, 0.4708], ["O", 0.3734, 0.7877, 0.7809], ["O", 0.1512, 0.3186, 0.1216], ["O", 0.4092, 0.4458, 0.7093], ["O", 0.1542, 0.5636, 0.3399], ["O", 0.3106, 0.525, 0.1709], ["Ba", 0.9569, 0.8009, 0.8005], ["Al", 0.8898, 0.0746, 0.3543], ["Al", 0.4703, 0.2691, 0.9831], ["O", 0.1727, 0.3947, 0.7088], ["N", 0.0259, 0.1422, 0.3153], ["Al", 0.5279, 0.0741, 0.8971], ["N", 0.556, 0.7047, 0.2025], ["Al", 0.5119, 0.7192, 0.7276], ["O", 0.1958, 0.0797, 0.721], ["Al", 0.1522, 0.237, 0.7186], ["Al", 0.4234, 0.915, 0.7127], ["Al", 0.1075, 0.6768, 0.4316], ["Al", 0.7491, 0.1566, 0.5609], ["N", 0.6601, 0.0453, 0.8192], ["N", 0.0633, 0.2352, 0.8557], ["O", 0.7422, 0.8533, 0.856], ["O", 0.457, 0.3918, 0.9036], ["O", 0.7911, 0.8412, 0.6306], ["Al", 0.7163, 0.9691, 0.9476], ["N", 0.0502, 0.5574, 0.5403], ["Al", 0.0751, 0.7889, 0.2218], ["O", 0.7644, 0.8011, 0.2769], ["Al", 0.7326, 0.7166, 0.5733], ["Al", 0.0937, 0.1901, 0.1789], ["Ba", 0.2457, 0.654, 0.9386]]}, "run_times": ["r²SCAN and HSE06 on the channel's crystal in our DFT code (8 atoms): 8 s on 16 vCPUs (Intel Xeon).", "melt and quench of the insulator on the channel with PET-MAD, 10 runs (295 atoms): 1,036 to 1,974 s each on 16 vCPUs (AMD EPYC, Intel Xeon).", "r²SCAN relaxation of the stack in our DFT code, 10 runs (391 atoms): 202 to 353 s each on 16 vCPUs (AMD EPYC, Intel Xeon).", "melt, quench and vibrations of the glass with PET-MAD, on its energy's gradient, 6 runs (123 atoms): 2,345 to 4,300 s each on 4 vCPUs (AMD EPYC, Intel Xeon).", "r²SCAN relaxation of the glass in our DFT code, 6 runs (123 atoms): 107 to 914 s each on 16 vCPUs (AMD EPYC, Intel Xeon).", "levels of the glass in our DFT code, once with HSE06 and twice with dielectric-dependent PBE0, 6 runs (123 atoms): 154 to 340 s each on 16 vCPUs (AMD EPYC, Intel Xeon)."]}